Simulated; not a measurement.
{"formula": "SrCu2Zn3", "space_group": "Cmcm", "property": "optical response and colour of a metal", "method": {"name": "r²SCAN", "program": "dft", "known_error": "In our tests on 21 metals, its reflectance near 633 nm missed the measured one by 4 percentage points in the median, but by 19 to 28 in copper, TiN and AuAl₂, and in an earlier test by 38 in VN."}, "notes": ["The spectrum is that of independent particles, without local fields or spin–orbit coupling. The free electrons' damping isn't calculated, but taken as 0.1 eV. The transitions between bands are smeared by 0.1 eV, and their lifetimes, which would smooth peaks and dips, are left out.", "A reflectance is a flat surface's at normal incidence, and the colour is that of its mirror reflection in daylight. They and ε are means over polarisations. The film is free-standing and has that mean ε, and the sunlight is AM1.5G. The sphere is far smaller than the wavelength, and a value for a range is a mean over photon energy.", "r²SCAN puts the filled d bands of Cu too high, so any transitions from them begin too low, in a true metal by some tenths of an eV.", "The lowest plasmon is taken as the first energy at which ε₁ rises through zero with an ε₂ under 2, or under 5 if that zero is sharp. The strongest peak of energy loss can lie far higher. Over 8 eV ε₁ often grazes zero, so the plasmon can be many eV wide, and another zero could have counted. Its energy hasn't been tested against measurement."], "values": {"unscreened_plasma_energy_of_free_electrons_eV": 4.54, "least_unscreened_plasma_energy_over_polarisations_eV": 4.2, "polarisation_of_plasmon_and_onset": "along b", "lowest_plasmon_eV": 11.24, "interband_onset_eV": null, "reflectance_percent": {"450 nm": 53, "550 nm": 68, "633 nm": 74, "650 nm": 75}, "permittivity_at_633_nm": {"ε1": -13, "ε2": 9.8}, "interband_ε2": {"0.5 eV": 134, "0.75 eV": 83, "1 eV": 37, "1.25 eV": 25, "1.5 eV": 17, "2 eV": 9.3, "3 eV": 7.3, "5 eV": 4.0}, "plasmonic_quality_−ε1/ε2_at_633_nm": 1.3, "colour_CIELAB": {"L*": 85, "a*": 1, "b*": 13, "C*": 13}, "sunlight_absorbed_by_an_opaque_piece_percent": 27, "daylight_through_a_10_nm_film_percent": 40, "width_of_hyperbolic_range_eV": 0.0, "absorption_of_a_small_sphere_in_water_um2_per_um3": {"400 to 700 nm": 28, "700 to 1350 nm": 3.1}, "mean_interband_ε2_from_800_to_2500_nm": 53}, "structure": {"cell": {"a": 10.133, "b": 8.153, "c": 5.121}, "sites": [["Sr", "4c", 0, 0.1688, 0.25], ["Cu", "8e", 0.2906, 0, 0], ["Zn", "4c", 0, 0.5685, 0.25], ["Zn", "8g", 0.1948, 0.77, 0.25]], "relaxed_in": "r²SCAN", "starting_structure": "a calculated one from the Alexandria database"}, "ground_state": {"method": "r²SCAN", "program": "dft", "energy_above_hull_meV_per_atom": 0, "magnetic_order": "none"}, "notes_on_the_results": {"notes": ["The free electrons' plasma energy is 4.54 eV (4.2 along a, 5.0 along b and 4.4 along c). The plasmon is given for light polarised along b, where the crystal conducts best. With the transitions between bands, the lowest plasmon lies at 11.24 eV, where that polarisation's ε₁ rises through zero and ε₂, with the free electrons' part, is 0.93.", "For light polarised along b, the ε₂ of the transitions between bands is already over 1 at 0.3 eV, the lowest energy that is looked at, so no onset is given. A clear window, in which it stays under 1 just above the plasmon, is looked for only where the plasmon lies under 5 eV.", "At 633 nm, depending on the polarisation, it reflects 73% along a, 72% along b and 76% along c, a contrast of 3 points by the unrounded values.", "The absorption of a small sphere of it in water has no strong, clear peak between 0.5 and 5 eV, but rises to 131 μm² per μm³ by 5 eV. The sphere's plasmon needs ε₁ near −3.5 and a small ε₂."]}, "run_times": {"this_property": ["r²SCAN single point with independent-particle optics (12 atoms, 288 k-points, 144-point k-mesh for the optics, 159 bands, k·p interpolation between the k-points): 1.9 min on 4 vCPUs (AMD EPYC)."]}}